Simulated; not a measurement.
{"formula": "C8H6ClNO3", "space_group": "P4_3", "property": "electric field gradients and quadrupole couplings", "method": {"name": "r²SCAN+rVV10", "program": "dft", "known_error": "In our tests on 74 crystals, 83 quadrupole couplings of various elements lay typically 10% from the measured ones, and within 25% four times in five, though small ones can be far off."}, "notes": ["The gradients are for atoms at rest. Vzz is the tensor's principal value of largest size. A coupling is the size of eQVzz/h, for the isotope's tabulated quadrupole moment Q (Stone, IAEA, INDC(NDS)-0833, 2021). A site's number counts its element's sites in the structure's order.", "Our tests had no ²H, and no ¹⁴N in a molecule. Where water or a CH₃, NH₃ or NH₄ group turns, a measured coupling is an average, and can be far smaller.", "The remaining notes are on the crystal's structure and ground state.", "In a crystal of molecules, the gap in r²SCAN+rVV10 was typically 35 to 45% narrower than by G₀W₀ in our tests."], "caution": "Some of these results are doubtful; see the notes after them.", "values": {"sites": {"C1": {"Vzz_1e21_V_per_m2": -3.41, "asymmetry": 0.03}, "C2": {"Vzz_1e21_V_per_m2": 3.15, "asymmetry": 0.78}, "C3": {"Vzz_1e21_V_per_m2": 1.95, "asymmetry": 0.75}, "C4": {"Vzz_1e21_V_per_m2": 2.81, "asymmetry": 0.66}, "C5": {"Vzz_1e21_V_per_m2": 5.09, "asymmetry": 0.31}, "C6": {"Vzz_1e21_V_per_m2": -2.48, "asymmetry": 0.92}, "C7": {"Vzz_1e21_V_per_m2": 1.89, "asymmetry": 0.89}, "C8": {"Vzz_1e21_V_per_m2": 3.49, "asymmetry": 0.93}, "H1": {"Vzz_1e21_V_per_m2": 2.68, "asymmetry": 0.04, "isotope": "2H", "quadrupole_coupling_size_MHz": 0.185, "highest_NQR_line_MHz": 0.141}, "H2": {"Vzz_1e21_V_per_m2": 2.86, "asymmetry": 0.03, "isotope": "2H", "quadrupole_coupling_size_MHz": 0.198, "highest_NQR_line_MHz": 0.15}, "H3": {"Vzz_1e21_V_per_m2": 2.7, "asymmetry": 0.07, "isotope": "2H", "quadrupole_coupling_size_MHz": 0.187, "highest_NQR_line_MHz": 0.143}, "H4": {"Vzz_1e21_V_per_m2": 2.87, "asymmetry": 0.04, "isotope": "2H", "quadrupole_coupling_size_MHz": 0.199, "highest_NQR_line_MHz": 0.151}, "H5": {"Vzz_1e21_V_per_m2": 2.74, "asymmetry": 0.05, "isotope": "2H", "quadrupole_coupling_size_MHz": 0.189, "highest_NQR_line_MHz": 0.144}, "H6": {"Vzz_1e21_V_per_m2": 3.27, "asymmetry": 0.18, "isotope": "2H", "quadrupole_coupling_size_MHz": 0.226, "highest_NQR_line_MHz": 0.18}, "O1": {"Vzz_1e21_V_per_m2": 16.9, "asymmetry": 0.99, "isotope": "17O", "quadrupole_coupling_size_MHz": 10.5, "highest_NQR_line_MHz": 2.77}, "O2": {"Vzz_1e21_V_per_m2": 14.1, "asymmetry": 0.54, "isotope": "17O", "quadrupole_coupling_size_MHz": 8.72, "highest_NQR_line_MHz": 2.49}, "O3": {"Vzz_1e21_V_per_m2": -13.9, "asymmetry": 0.11, "isotope": "17O", "quadrupole_coupling_size_MHz": 8.59, "highest_NQR_line_MHz": 2.57}, "N": {"Vzz_1e21_V_per_m2": -8.23, "asymmetry": 0.15, "isotope": "14N", "quadrupole_coupling_size_MHz": 4.07, "highest_NQR_line_MHz": 3.2}, "Cl": {"Vzz_1e21_V_per_m2": 39.3, "asymmetry": 0.05, "Vzz_axis": "towards a neighbouring C", "isotope": "35Cl", "quadrupole_coupling_size_MHz": 77.6, "highest_NQR_line_MHz": 38.8}}}, "structure": {"cell": {"a": 8.005, "c": 12.674}, "sites": [["C", "4a", 0.0039, 0.2352, 0], ["C", "4a", 0.0301, 0.4134, 0.0146], ["C", "4a", 0.0444, 0.462, 0.1322], ["C", "4a", 0.0824, 0.2672, 0.5836], ["C", "4a", 0.0951, 0.4134, 0.6567], ["C", "4a", 0.0975, 0.3083, 0.4824], ["C", "4a", 0.124, 0.4927, 0.464], ["C", "4a", 0.2717, 0.5433, 0.5347], ["H", "4a", 0.0325, 0.352, 0.1825], ["H", "4a", 0.0562, 0.1432, 0.6128], ["H", "4a", 0.0992, 0.3825, 0.74], ["H", "4a", 0.0898, 0.2241, 0.4157], ["H", "4a", 0.166, 0.5176, 0.1473], ["H", "4a", 0.247, 0.5031, 0.3319], ["O", "4a", 0.1418, 0.5459, 0.3614], ["O", "4a", 0.2533, 0.5026, 0.6355], ["O", "4a", 0.3945, 0.6152, 0.5023], ["N", "4a", 0.0272, 0.9044, 0.4891], ["Cl", "4a", 0.2175, 0.4677, 0.9427]], "relaxed_in": "r²SCAN+rVV10", "starting_structure": "a measured one from the Crystallography Open Database"}, "ground_state": {"method": "r²SCAN+rVV10", "program": "dft", "energy_above_hull_meV_per_atom": 373, "magnetic_order": "none"}, "notes_on_the_results": {"notes": ["Among the atoms of Cl, Vzz lies along 4 different directions.", "By Löwdin's projections, Cl's p orbital along the axis of Vzz holds 1.23 electrons, and the two across it 1.95 each on average. These counts move charge from anions to cations, so they compare only between sites with like neighbours, and to about 0.03 electron. In our tests such counts followed large changes of a gradient, but not always those of about 10%.", "Where the asymmetry is near 1, Vzz's sign and axis say little.", "The remaining notes are on the crystal's structure and ground state.", "Its volume ends 6% smaller than in the measured structure from which it began. The calculation leaves out thermal and zero-point expansion."]}, "run_times": {"this_property": ["r²SCAN+rVV10 single point with electric field gradients (76 atoms, 75 k-points): 43 s on 16 vCPUs (Intel Xeon).", "r²SCAN+rVV10 single point (76 atoms, 75 k-points): 37 s on 16 vCPUs (AMD EPYC).", "Together these used 21 vCPU-minutes."]}}